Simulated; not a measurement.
{"formula": "La2V2N5", "space_group": "P1", "property": "Bader charges", "method": {"name": "r²SCAN, with Bader's analysis of the density", "program": "our DFT code", "known_error": "In our tests on over 100 crystals, our DFT code's and VASP's mean charges of an element differed by 0.01 e in the median, and by about 0.3 e at most, in perchlorates, where our DFT code's match a calculation with all the electrons."}, "notes": ["Sites are numbered by element in the order of the structure's list, and are given only where an element's atoms differ by 0.05 e or more.", "A Bader charge is not an oxidation state: in a salt it's usually smaller, and in an alloy it also counts how the atoms share the space.", "Our own script averages the atoms' charges, and gives any maximum of the density on a bond between two like atoms of a non-metal or metalloid to those atoms.", "The remaining notes are on the crystal's structure and ground state.", "r²SCAN can choose the wrong magnetic order, or give one to a crystal that really has none."], "caution": "The crystal's structure or ground state is in some doubt; see the notes after the results.", "structure": {"cell": {"a": 5.506, "b": 5.745, "c": 8.791, "alpha": 108.98, "beta": 108.02, "gamma": 90.02}, "sites": [["La", "1a", 0, 0, 0], ["La", "1a", 0.2299, 0.2492, 0.4429], ["La", "1a", 0.4988, 0.5353, 0], ["La", "1a", 0.7309, 0.7268, 0.4437], ["V", "1a", 0.1432, 0.6409, 0.2475], ["V", "1a", 0.3271, 0.9493, 0.713], ["V", "1a", 0.6419, 0.1395, 0.2443], ["V", "1a", 0.8258, 0.2979, 0.7108], ["N", "1a", 0.0092, 0.0342, 0.7201], ["N", "1a", 0.2495, 0.7204, 0.4956], ["N", "1a", 0.3283, 0.3775, 0.2047], ["N", "1a", 0.3564, 0.8886, 0.2324], ["N", "1a", 0.4766, 0.8878, 0.8967], ["N", "1a", 0.5085, 0.2217, 0.7204], ["N", "1a", 0.7471, 0.3067, 0.4933], ["N", "1a", 0.8292, 0.3627, 0.2051], ["N", "1a", 0.8575, 0.8769, 0.2327], ["N", "1a", 0.9768, 0.5462, 0.8903]], "relaxed_in": "r²SCAN", "starting_structure": "a calculated one from the Alexandria database"}, "values": {"mean_charges_e": {"La": 1.95, "V": 1.87, "N": -1.53}, "charges_of_unlike_sites_e": {"La1": 1.98, "La2": 1.92, "La3": 1.98, "La4": 1.92, "V1": 1.85, "V2": 1.9, "V3": 1.85, "V4": 1.9, "N1": -1.53, "N2": -1.56, "N3": -1.53, "N4": -1.59, "N5": -1.45, "N6": -1.53, "N7": -1.56, "N8": -1.53, "N9": -1.59, "N10": -1.44}, "mean_basin_volumes_Å3": {"La": 18.5, "V": 8.1, "N": 14.2}}, "ground_state": {"method": "r²SCAN", "program": "our DFT code", "energy_above_hull_meV_per_atom": 11, "magnetic_order": "antiferromagnetic", "kind_of_order_is_decided_in_this_method": false}, "notes_on_the_results": {"notes": ["The remaining notes are on the crystal's structure and ground state.", "The crystal's structure is within 0.1 Å of space group Cc.", "The crystal's relaxation began in space group Ima2 with 18 atoms in the primitive cell, and didn't keep that symmetry.", "The magnetic order is undecided, since the states that were compared may fill their orbitals differently.", "The pattern of the opposed spins is in doubt, since the order that was lowest in rougher runs seems to lack a change of structure by which the ground state gained.", "Against the structure on which the magnetic orders were first compared, the lowest one's relaxation strains the crystal by up to 2.0% and shifts atoms by up to 0.30 Å.", "An earlier run with moments ended about 10 meV per atom below the ground state that is given, in a state of the electrons that the final runs didn't find again. So the crystal's energy is probably too high by about that, and the differences between its magnetic orders are in doubt.", "Without a U, the gap in r²SCAN of a compound with moments on an open d shell can be several times too narrow."]}, "run_times": {"this_property": ["Our DFT code, r²SCAN single point with Bader charges (36 atoms, 240 k-points, spin-polarised): 10 min on 16 vCPUs (AMD EPYC)."]}}